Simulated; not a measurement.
{"material": "amorphous Si₅₀Al₂₁La₁₇Sr₁₂ oxide", "nominal_atomic_percent": {"Al": 7.81, "La": 6.32, "O": 62.83, "Si": 18.59, "Sr": 4.46}, "how_its_cells_were_made": "The learned potential PET-MAD-S 1.6 cooled 6 melts of about 100 atoms (starting temperature 3200 to 4000 K) at 71 to 87 K/ps, with its pressure corrected to DFT's, to 45% of their starting temperature, and then to 300 K in a few ps. VASP, in r²SCAN+rVV10 without spin, then relaxed each glass's atoms and volume at 0 K. Springs kept the hot anions from pairing. So fast a quench leaves more disorder than a real glass has, and the composition may really crystallise or unmix.", "cell": "Number 5 of 6. One cell's values scatter about the glass's.", "atoms_in_the_cell": {"Al": 8, "La": 6, "O": 63, "Si": 19, "Sr": 4}, "structure": {"method": "A learned potential's quench, last relaxed in r²SCAN+rVV10 by our DFT code.", "cubic_cell_side_angstrom": 11.125, "positions_angstrom": {"Al": [[5.34, 4.92, 2.59], [2.03, 9.96, 9.32], [9.11, 1.49, 0.56], [8.59, 0.47, 8.49], [4.46, 9.09, 4.37], [10.15, 8.93, 9.11], [5.69, 6.01, 11.0], [8.33, 7.52, 4.57]], "La": [[4.7, 10.95, 1.49], [1.72, 7.95, 6.75], [0.23, 4.77, 4.45], [7.88, 10.59, 3.16], [7.68, 4.02, 9.52], [11.07, 2.44, 9.03]], "O": [[9.51, 1.4, 7.29], [1.82, 3.24, 5.06], [2.81, 9.5, 4.84], [2.63, 6.47, 5.05], [4.4, 1.11, 8.22], [2.7, 10.37, 7.75], [2.5, 10.65, 10.92], [5.51, 2.47, 10.07], [8.71, 1.74, 2.46], [0.31, 9.5, 3.97], [9.16, 6.09, 4.06], [10.73, 2.19, 0.52], [6.73, 4.61, 7.44], [0.77, 4.21, 10.9], [0.16, 9.9, 1.02], [1.42, 0.63, 4.45], [3.77, 2.3, 0.93], [6.28, 9.57, 6.88], [1.5, 3.02, 2.12], [1.78, 1.69, 8.11], [3.66, 4.38, 2.64], [1.31, 5.23, 8.64], [9.0, 9.1, 4.9], [2.34, 8.31, 0.78], [6.26, 1.31, 2.08], [2.31, 10.37, 2.39], [9.9, 4.62, 8.56], [5.18, 4.44, 0.62], [2.61, 6.06, 10.84], [0.34, 10.02, 9.3], [3.37, 1.22, 5.99], [2.62, 8.26, 9.28], [9.91, 0.3, 4.96], [5.52, 10.93, 10.33], [5.25, 5.5, 4.32], [10.54, 4.56, 2.02], [10.73, 7.31, 8.6], [0.11, 5.98, 6.5], [8.75, 9.88, 8.59], [6.37, 9.17, 1.31], [3.11, 3.67, 9.97], [8.87, 10.86, 0.79], [5.48, 10.45, 3.99], [6.92, 1.04, 8.38], [5.21, 5.18, 9.42], [5.99, 6.43, 1.74], [7.73, 1.69, 5.25], [7.41, 7.13, 6.01], [0.01, 9.39, 6.52], [4.73, 7.53, 10.8], [7.42, 6.02, 10.63], [9.11, 1.48, 9.84], [4.43, 8.26, 2.84], [9.21, 8.73, 2.19], [6.78, 3.85, 2.83], [7.83, 2.88, 0.52], [5.88, 7.2, 8.01], [9.48, 8.49, 10.73], [7.01, 8.02, 3.52], [4.83, 7.78, 5.62], [3.45, 1.84, 3.45], [9.92, 3.11, 5.3], [4.3, 5.53, 6.82]], "Si": [[5.6, 1.01, 9.3], [5.52, 5.58, 7.9], [3.1, 2.95, 2.31], [10.38, 9.86, 5.2], [2.96, 0.82, 7.53], [9.3, 1.67, 5.66], [4.4, 3.31, 10.89], [6.23, 8.02, 6.63], [10.93, 5.79, 8.08], [1.72, 10.27, 3.92], [1.73, 9.8, 0.95], [2.45, 1.83, 4.78], [0.26, 3.51, 1.19], [4.17, 6.17, 5.31], [7.33, 2.52, 2.05], [3.12, 7.58, 10.67], [5.94, 7.97, 2.32], [9.72, 9.47, 0.87], [1.99, 4.84, 10.05]], "Sr": [[8.89, 6.34, 1.55], [5.82, 0.62, 6.06], [7.64, 4.41, 5.17], [6.87, 8.85, 9.91]]}}, "density": {"method": "The volume that VASP's r²SCAN+rVV10 gave after the learned potential's quench.", "known_error": "It was 4% from the measured density (root mean square) in 45 oxide glasses and dense films.", "g_per_cm3": 3.55}, "thermal_conductivity": {"method": "Calculated by the harmonic theory of Allen and Feldman, in r²SCAN+rVV10 without spin, by our plane-wave PAW DFT code. That relaxed the cell's atoms again at its volume, to 0.003 eV/Å, and found its force constants by perturbation theory, at 500 eV and Γ. They were interpolated to 4×4×4 wavevectors, with the long-ranged forces of the Born charges. A mode's diffusivity sums its couplings to the others by the heat flux, and we gave that sum's delta function a Gaussian's standard deviation of 1.3 meV, which is four spacings of the lower half of the modes. The modes have Bose–Einstein statistics, and the structure is frozen at every temperature. Anharmonicity, the long free paths of sound waves, any electrons' heat and a film's interfaces are left out.", "known_error": "It usually reads low, and it failed its check on films. For about 55 bulk oxide glasses at room temperature, it gave a median 0.8 of the measured value, and 0.65 to 1.1 for eight in ten. About a quarter of those were measured as diffusivities, which we multiplied by our own heat capacities. For 19 oxide and nitride films the median was 0.8 too, but that range was 0.5 to 1.6, and it predicted the changes between one laboratory's films no better than assuming none. In–Zn and In–Ga–Zn oxides read 0.45 to 0.75, and no oxide of Hf or Zr could be checked. Other temperatures are nearly unchecked, and the cold values can be much lower still, as Si₃N₄'s was at 100 K.", "at_300_k_w_per_m_k": 0.736, "along_x_y_and_z_at_300_k_w_per_m_k": [0.744, 0.675, 0.789], "by_temperature_w_per_m_k": {"100 K": 0.38, "150 K": 0.519, "200 K": 0.615, "250 K": 0.685, "300 K": 0.736, "400 K": 0.805, "500 K": 0.847, "600 K": 0.874}}, "dielectric_response": {"method": "Perturbation theory in r²SCAN+rVV10 by our DFT code, on a shifted 2×2×2 mesh, with the ions' part from the harmonic modes at Γ. One soft mode can dominate that part in a cell.", "known_error": "These weren't themselves checked against measurements. In 356 oxide cells both constants were a median 2% above those of a method in VASP, whose static constant erred by about 25% against measured oxides. That one was 1.6 to 1.8 times too high for five of nine films with much La or Zr, and only 0.4 to 0.6 of the four highest measured constants, those of Nb₂O₅, SrTa₂O₆, LaLuO₃ and a bismuth borate.", "electronic_dielectric_constant": 2.77, "static_dielectric_constant": 9.08, "mean_born_charges_e": {"Al": 2.7, "La": 3.9, "O": -1.83, "Si": 3.19, "Sr": 2.46}}, "run_times": ["r²SCAN+rVV10 relaxation, perturbation theory with a field and Allen–Feldman sums in our DFT code (100 atoms): 430 s on 16 vCPUs (AMD EPYC)."]}